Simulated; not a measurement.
{"formula": "WOBr4", "space_group": "I4", "property": "point defect", "of": {"defect": "O vacancy"}, "method": {"name": "HSE06 supercell at one k-point, with the atoms held where r²SCAN+rVV10 left them after a search in PBEsol, and corrected for its size", "program": "VASP 6.6.1, with our DFT code for the band gap and the permittivities, and pydefect 0.10.1 for the correction", "known_error": "Seven anion vacancies' levels were 0.5 eV from measured ones on average."}, "notes": ["Charges from +2 to 0 were calculated, in a supercell of 48 atoms whose images lie 11.9 Å apart. There, at one mean-value k-point, away from Γ, VASP relaxed seven defect structures with PBEsol, and then, with r²SCAN+rVV10, the best at each charge that the defect held. A relaxation stops, often at its first step in the second functional, once it is predicted to gain under 4 meV more in the first or 8 meV in the second, and that gain is counted. One that runs out of steps may have up to 50 meV left. The size correction (after Kumagai and Oba) uses a static permittivity of 8.2 to 9.4 by axis.", "Each charge's spin was chosen at a k-point that splits degenerate levels, and in PBEsol unless another came close there, so a higher one may be the true one.", "The remaining notes are on the crystal's structure and ground state.", "The gap of a halide in r²SCAN+rVV10 is typically 25 to 35% too narrow, by our tests.", "With spin–orbit coupling a gap in r²SCAN+rVV10 is usually too narrow, so it needn't be nearer the real one than the gap without."], "caution": "Some of these results are doubtful; see the notes after them.", "structure": {"cell": {"a": 9.03, "c": 3.85}, "sites": [["W", "2a", 0, 0, 0], ["O", "2a", 0, 0, 0.4557], ["Br", "8c", 0.0715, 0.7388, 0.9377]], "relaxed_in": "r²SCAN+rVV10", "starting_structure": "a calculated one from the Materials Project"}, "values": {"host_band_gap_eV": 1.8, "stable_charges": [2, 1, 0], "further_charges_may_be_stable": true, "transition_levels": [{"charges": "+2/+1", "above_valence_band_eV": 1.21, "below_conduction_band_eV": 0.59}, {"charges": "+1/0", "above_valence_band_eV": null, "below_conduction_band_eV": null}]}, "ground_state": {"method": "r²SCAN+rVV10", "program": "our DFT code", "energy_above_hull_meV_per_atom": 0, "magnetic_order": "none"}, "notes_on_the_results": {"notes": ["VASP then ran HSE06 on four of the defect's structures and on the perfect cell, with the atoms held. Those are the states that were stable in r²SCAN or might become so, and the hybrid hasn't tested any other charge. The valence-band top is the perfect cell's highest level, moved by r²SCAN's step from its k-point to the true top, and the gap of 1.8 eV is HSE06's by our DFT code. These values leave out spin–orbit coupling, which narrows the ground state's gap by 0.21 eV.", "A carrier is widely spread in the hybrid. In so small a cell its exchange with itself and the size correction then make its level too deep, so that isn't settled.", "As the Fermi level rises through the gap, the defect's charge goes from +2 to +1, then 0. (+2/+1) lies 1.21 eV above the valence-band top and 0.59 eV below the conduction-band bottom. (+1/0) isn't settled, and came out 1.50 eV above the valence-band top and 0.30 eV below the conduction-band bottom. No negative state was found to be stable in the gap.", "Counting from the valence-band top, the study from r²SCAN+rVV10's energies, in the same gap, has (+2/+1) at 1.23 eV; (+1/0) not settled.", "At a charge of +2, its 2 nearest W (at first 1.75 to 2.10 Å away) move by up to 0.5 Å outwards. At a charge of +1, with one unpaired electron and 68% of the atoms' spin on one W, its 2 nearest W (at first 1.75 to 2.10 Å away) move by 0.1 to 0.4 Å outwards. At a charge of 0, with two unpaired electrons and 73% of the atoms' spin on four W, its 2 nearest W (at first 1.75 to 2.10 Å away) move by up to 0.5 Å outwards.", "At a charge of 0, HSE06 leaves a force of 0.8 eV/Å, net of any in the perfect cell, on an atom, so that state might gain up to some tenths of an eV by relaxing. At a charge of 0 a carrier has a wide orbital, which in so small a cell gains up to 0.10 eV too much by exchange with itself, so it may be bound that much less.", "No run was made at a negative charge, since the search stops where PBEsol shows no level of the defect's own for more electrons, so such a state isn't ruled out."]}, "run_times": {"this_property": ["Our DFT code, r²SCAN single point, 2 runs (6 atoms): 5 s (81 k-points) and 14 s (320 k-points) on 4 vCPUs (AMD EPYC).", "Our DFT code, r²SCAN single point with band energies, 2 runs (6 atoms, 81 k-points): 7 s (bands at 18 k-points) and 14 s (bands at 79 k-points) on 4 vCPUs (AMD EPYC).", "Our DFT code, HSE06 single point with band energies (6 atoms, 162 k-points, bands at 1 k-point): 37 s on 16 vCPUs (AMD EPYC).", "Our DFT code, r²SCAN single point with band energies (6 atoms, 192 k-points, bands at 4 k-points): 12 s on 4 vCPUs (Intel Xeon).", "Our DFT code, r²SCAN DFPT Γ-point phonons, permittivity and Born charges with their ground state (6 atoms, 160 k-points, further k-points of its own for the field's response): 20 s on 16 vCPUs (Intel Xeon).", "pydefect, finite-size charge corrections, 14 runs: 2 to 3 s each on 4 vCPUs (AMD EPYC), summing to 31 s.", "Its runs, timed or not, include those on the perfect crystal, and the semilocal search for the defect's structures."]}}